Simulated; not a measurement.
{"formula": "YScIn2", "space_group": "P4/mmm", "property": "electric field gradients and quadrupole couplings", "method": {"name": "r²SCAN", "program": "dft", "known_error": "In our tests on 74 crystals, none a known magnet or with a U, 83 quadrupole couplings lay typically 10% from the measured ones, but small ones can be far off, and in four salts with nearly degenerate d orbitals Fe's Mössbauer splittings were mostly 1.6 to 3 times too large."}, "notes": ["The gradients are for atoms at rest. Vzz is the tensor's principal value of largest size. A coupling is the size of eQVzz/h, for the isotope's tabulated quadrupole moment Q (Stone, IAEA, INDC(NDS)-0833, 2021).", "Spin–orbit coupling is left out, which can move the gradients at and beside In. In our tests it moved some heavy elements' by next to nothing, and Bi's in Bi₂Se₃ by over half.", "The gradients are those of the magnetic state, whose order, uneven filling of the orbitals or slight distortion can give a site a gradient or an asymmetry that the structure's symmetry forbids. Where it makes a site's atoms differ, the largest is given. An NQR line leaves out the hyperfine field of that order, which would split it.", "The remaining notes are on the crystal's structure and ground state.", "r²SCAN can give a metal moments that are too large, or that the real one lacks, and can choose the wrong order."], "caution": "Some of these results are doubtful; see the notes after them.", "values": {"sites": {"Y": {"Vzz_1e21_V_per_m2": 0.37, "asymmetry": 0.0}, "Sc": {"Vzz_1e21_V_per_m2": 1.34, "asymmetry": 0.0, "isotope": "45Sc", "quadrupole_coupling_size_MHz": 7.11, "highest_NQR_line_MHz": 1.52}, "In": {"Vzz_1e21_V_per_m2": -13.8, "asymmetry": 0.19, "Vzz_axis": "along c", "isotope": "115In", "quadrupole_coupling_size_MHz": 258, "highest_NQR_line_MHz": 42.9}}}, "structure": {"cell": {"a": 4.695, "c": 4.425}, "sites": [["Y", "1a", 0, 0, 0], ["Sc", "1c", 0.5, 0.5, 0], ["In", "2e", 0, 0.5, 0.5]], "relaxed_in": "r²SCAN", "starting_structure": "a calculated one from the Alexandria database"}, "ground_state": {"method": "r²SCAN", "program": "dft", "energy_above_hull_meV_per_atom": 20, "magnetic_order": "antiferromagnetic"}, "notes_on_the_results": {"notes": ["By Löwdin's projections, In's p orbital along the axis of Vzz holds 0.98 electrons, and the two across it 0.73 each on average. These counts move charge from anions to cations, so they compare only between sites with like neighbours, and to about 0.03 electron. In our tests such counts followed large changes of a gradient, but not always those of about 10%.", "At Y and Sc, a coarser mesh of k-points may change the gradient by up to a quarter, or by 0.04 × 10²¹ V/m² where it is small."]}, "run_times": {"this_property": ["r²SCAN single point with electric field gradients, 2 runs (8 atoms, spin-polarised): 18 s (968 k-points) and 29 s (2,028 k-points) on 16 vCPUs (AMD EPYC).", "r²SCAN single point (8 atoms, 1,152 k-points, spin-polarised): 18 s on 16 vCPUs (AMD EPYC).", "Together these used 17 vCPU-minutes."]}}